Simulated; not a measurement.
{"formula": "Rb2CaCd2S4", "space_group": "C2/m", "property": "band gap", "method": {"name": "HSE06, without phonons or spin–orbit coupling, but for the values that name the coupling", "program": "dft", "known_error": "In our tests on 150 semiconductors to which it gave 1 to 4 eV, HSE06 missed the measured gap by 0.3 eV on average, and was up to about 1 eV too narrow in ionic ones."}, "structure": {"cell": {"a": 15.725, "b": 4.163, "c": 7.796, "beta": 108.69}, "sites": [["Rb", "4i", 0.1239, 0, 0.5432], ["Ca", "2a", 0, 0, 0], ["Cd", "4i", 0.3312, 0, 0.0198], ["S", "4i", 0.206, 0, 0.1838], ["S", "4i", 0.4845, 0, 0.2349]], "relaxed_in": "r²SCAN+rVV10", "starting_structure": "a calculated one from the Alexandria database"}, "values": {"band_gap_eV": 2.83, "gap_type": "direct", "valence_top_at": "Γ", "conduction_bottom_at": "Γ", "least_direct_gap_eV": 2.83, "band_gap_with_spin_orbit_eV": 2.82}, "ground_state": {"method": "r²SCAN+rVV10", "program": "dft", "energy_above_hull_meV_per_atom": 16, "band_gap_eV": 2.21, "magnetic_order": "none"}, "notes_on_the_results": {"notes": ["The gap with spin–orbit coupling is HSE06's, less the 0.01 eV that the coupling takes from the gap in r²SCAN on this structure."]}, "run_times": {"this_property": ["HSE06 single point with band energies (9 atoms, 36 k-points, bands at 3 k-points): 17 s on 16 vCPUs (Intel Xeon).", "r²SCAN single point, 2 runs (9 atoms): 15 s (36 k-points) and 35 s (160 k-points) on 4 vCPUs (Intel Xeon).", "r²SCAN single point with band energies, 2 runs (9 atoms, 36 k-points): 14 s (bands at 5 k-points) and 39 s (bands at 88 k-points) on 4 vCPUs (Intel Xeon).", "r²SCAN+SOC single point with band energies (9 atoms, 36 k-points, with a search for the band edges over many further k-points): 12 s on 16 vCPUs (Intel Xeon).", "Together these used 15 vCPU-minutes.", "Of these, the runs added for a study of the band edges with spin–orbit coupling (methods run: r²SCAN, r²SCAN+SOC) used 10 vCPU-minutes.", "A calculation may also rest on runs that weren't added for it."]}}